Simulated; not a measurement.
{"formula": "YB6", "space_group": "Pm-3m", "property": "sound speeds, the Debye temperature, and rough estimates of the thermal conductivity", "method": {"name": "Christoffel's equation for sound, starting from the crystal as relaxed in r²SCAN", "program": "VASP 6.6.1", "run_in": "r²SCAN", "by_quantity": ["Debye temperature, longitudinal speed of sound, transverse speed of sound: r²SCAN, from the elastic constants"], "in_general": "The elastic constants, from strained cells in the ground state's own method, give the speeds and the Debye temperature. Cahill's model gives the conductivity of a glass, and Slack's formula a rough one for the crystal, with no scattering calculated and the anharmonicity guessed from Poisson's ratio. In our test on 51 measured crystals, with r²SCAN's elastic constants, Slack's was typically off by a factor of 2.6, either way. The ground state's own program gives the stresses. Our own scripts fit the elastic constants to them, and apply the published formulas."}, "structure": {"cell": {"a": 4.089}, "sites": [["Y", "1a", 0, 0, 0], ["B", "6f", 0.1988, 0.5, 0.5]], "relaxed_in": "r²SCAN", "starting_structure": "a calculated one from the Materials Project"}, "values": {"longitudinal_sound_speed_of_a_polycrystal_in_km/s": 8.83, "shear_sound_speed_of_a_polycrystal_in_km/s": 4.75, "Debye_mean_of_the_sound_speeds_in_km/s": 4.81, "highest_sound_speed_in_any_direction_in_km/s": 11.34, "lowest_sound_speed_in_any_direction_in_km/s": 3.16, "acoustic_impedance_of_a_polycrystal_in_MRayl": 33.0, "Debye_temperature_from_the_elastic_constants_in_K": 670, "least_lattice_thermal_conductivity_at_300_K_by_Cahill's_model_in_W/(m_K)": 1.56, "lattice_thermal_conductivity_at_300_K_by_Slack's_formula_in_W/(m_K)": null}, "notes_on_the_results": {"notes": ["Sound, from the elastic constants by VASP's r²SCAN: in a polycrystal 8.83 km/s lengthwise and 4.75 in shear, from a bulk modulus of 179 GPa, a shear modulus of 84.2 GPa and a density of 3.73 g/cm³. Its acoustic impedance is 33.0 MRayl.", "The three waves' speeds in km/s are 11.34, 3.16 and 3.16 along a. Over all directions they range from 3.16 to 11.34.", "Debye temperature: 670 K, from a mean speed of 4.81 km/s, which is over the single crystal's directions and weights the slowest waves most.", "Cahill's model gives 1.56 W/(m K) at 300 K for the conductivity that its lattice would have as a glass, which is roughly the least that it could have.", "In r²SCAN it is a metal, whose electrons carry and scatter heat, so Slack's estimate is left out."]}, "run_times": {"this_calculation": ["The learned potential PET-OMat, finite-difference Hessian to precondition DFT's relaxation, 2 runs (7 atoms): 4 to 5 s each on 4 vCPUs (AMD EPYC).", "VASP, r²SCAN relaxation in a fixed cell for the elastic constants, 2 runs (7 atoms, 17×17×17 k-mesh, 3 steps): 9.3 min each on 16 vCPUs (AMD EPYC).", "Together these used 5.0 vCPU-hours."]}}